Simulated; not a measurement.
{"fragment": "HCl", "formula": "HCl", "covered_by": "Cl*, 12 in the cell, or 8.9 a nm²", "face": "Mo₃Si(110)", "about": "Part of a network of reactions for the thermal atomic layer deposition of Mo3Si on itself. The slab was cut from the crystal at rev-vdW-DF2's lattice (a = 4.891 Å), and is 6.7 Å thick, with its lowest 44% of atoms held and Si outermost. In rev-vdW-DF2 it had the lowest surface energy of 15 endings of 5 low-index faces that aren't polar, each in its smallest cell, at chemical potentials midway between those of the film's equilibria with its two neighbouring solids. In rev-vdW-DF2's tests of this slab with Cl, CO and an adatom, a finer k-mesh than the energies' moved an energy of adsorption by up to 0.008 eV (0.5%), a wider cell (where the site was the same) by 0.005 eV (0.3%), and more held layers by 0.05 eV (3.1%), where the percentages are of those energies' mean size.", "method": "Plane-wave PAW DFT in our DFT code. rev-vdW-DF2 made the structures and vibrations, from starts that learned potentials proposed, and r²SCAN+rVV10, optB88-vdW and RPBE are single points on those structures. optB88-vdW is close kin to rev-vdW-DF2, so their agreement shows little. RPBE has no dispersion, so it binds large fragments too weakly, to the slab and to each other. A star marks what is adsorbed. Energies are electronic, with no zero-point energy unless they say so. PET-MAD ran with D3 dispersion. The slab is Mo48Si24, with its lowest 32 atoms held, in a cell of 1.35 nm² by 25 Å, with a dipole correction. Its k-mesh is 2×2 shifted for structures and 3×3 shifted for energies, which are extrapolated from a Gaussian smearing of 0.2 eV. Each energy had a search for lower electronic states. rev-vdW-DF2's also tested for a magnet, and the other methods have spin only where it found one. In a bond or a structure the slab's atoms are marked (s) and the layer's (l), and z is from the slab's highest atom under the layer alone. Atoms count as bonded within 1.22 times the sum of their covalent radii plus 0.1 Å, and hollows of different stacking aren't told apart. Wavenumbers are with the slab held still, so by the reduced mass the stretch of a bond to one of its atoms is too low, by up to about half where that atom is much the lighter. The layer is held still too, so the stretch of a heavy atom's bond to one of its light atoms can be several times too low. The layer's copies are spectators, and whatever the equation names is added to them. Every structure has that same count, which stay whole on the slab but are arranged anew, and its energy is taken against the layer alone, as its own search arranged it, which needn't be the lowest way. What is added can squeeze the spectators into the rest of a small cell, which can cost more than on a wide face at this coverage. Only a metal atom that is added, bare or in a complex, may bond to spectators, and not if one of its ligands is their like. Any other bond to one counts as another species, and so as another step. Whether such a layer would form, or last at a process's temperature, isn't tested here.", "the_layer_alone_in_rev-vdW-DF2": {"copies_by_their_bonds": {"Cl to 1 Mo": 4, "Cl to 1 Si": 4, "Cl to 1 Mo and 1 Si": 4}}, "known_errors": ["Against 9 binding energies of H, O and small molecules on Ru, Rh and Ir, derived from measurements, the mean absolute error was 0.33 eV (29% of the mean size) in rev-vdW-DF2, 0.49 (43%) in r²SCAN+rVV10, 0.33 (29%) in optB88-vdW and 0.29 (25%) in RPBE. In rev-vdW-DF2, all of them were too strong. RPBE's error is mostly that of NH₃ and two alkanes, which it binds too weakly or not at all. In rev-vdW-DF2, 7 differences between them of over 0.2 eV (0.61 on average) were 25% off, and 100% had the right sign. So rev-vdW-DF2 missed our pass mark (0.2 eV and 25%, with differences under 50% off and 85% right in sign). Trends between faces are barely tested. No measured case had a halogen, a precursor or a large ligand, or was on Mo or a compound.", "That check is of clean faces. Among spectators only two values were checked, water's binding among O on Ru and CO's barrier to burning among O on Rh (with 0.44 of a layer, against the measured 0.5), and the mean absolute error was 0.18 eV (20% of the mean size) in rev-vdW-DF2, 0.33 (37%) in r²SCAN+rVV10, 0.18 (21%) in optB88-vdW and 0.27 (30%) in RPBE. These are too few for a pass.", "A lower arrangement may exist. A fragment that is no step's reactant has seldom had such a start.", "Of 161 random states and tops on covered faces, a search twice as long from another seed found one lower by over 0.1 eV for 29 (18%), by 1.12 eV at most, and only a higher one for 25. It found one for 1 of the 2 that had none.", "In 14 random cases with no spin in the narrower cells, VASP's r²SCAN+rVV10 gave the saddles' heights over their two ends within 0.008 eV of this program's on average (1.0% of their mean size), and 0.04 eV at worst."], "search": "The learned potential PET-MAD relaxed 64 starts, and then 32 changes to the lowest. Some were set aside, as it bonded to a spectator (8 starts); a spectator rose out of contact with the slab (7 starts). Another learned potential relaxed the lowest again. DFT relaxed 5 of the proposed structures.", "reaction": "HCl(g) → HCl*", "its_energy_eV": {"covered": {"rev-vdW-DF2": -0.2, "r²SCAN+rVV10": -0.31, "optB88-vdW": -0.21, "RPBE": 0.0, "range": "0.31 eV, 172% of their mean size (0.11 eV without RPBE)", "signs": "too near zero to tell"}, "clean": {"rev-vdW-DF2": -0.29, "r²SCAN+rVV10": -0.32, "optB88-vdW": -0.3, "RPBE": 0.12}}, "rise_from_the_clean_face_eV": {"rev-vdW-DF2": 0.09, "r²SCAN+rVV10": 0.02, "optB88-vdW": 0.09, "RPBE": -0.12, "range": "0.21 eV, of values near zero (0.07 eV without RPBE)", "signs": "differ, but only by RPBE's"}, "in_rev-vdW-DF2": {"bonded": "it lies clear of the slab", "bonded_on_the_clean_face": "no bond to the slab", "bonds_to_the_slab_Å": "none, and the nearest contact is 4.04 Å", "own_bonds_Å": {"Cl1–H2": 1.3}, "bader_charge_e": -0.01, "bader_charges_e": {"Cl1": -0.3, "H2": 0.29}, "work_function_eV": {"the_layer_alone": 5.84, "with_it": 6.03}, "wavenumbers_cm-1": "33 39 60 205 273 2728", "to_the_nearest_spectators_Å": ["H2–Cl(l) 2.50", "H2–Cl(l) 2.86", "Cl1–Cl(l) 3.63"], "structure_Å": "Cl1 0.00 0.00 4.40; H2 -0.21 0.95 3.55; Cl(l) -1.15 2.76 2.10; Cl(l) 1.83 1.66 1.67; Cl(l) -2.08 -0.67 1.51"}, "run_times": ["a search for a fragment's layers with the learned potential PET-MAD (92 atoms): 3,029 s on 16 vCPUs (AMD EPYC).", "anneals by molecular dynamics, and relaxations with a learned potential, and not DFT (84 atoms): 100 s on one shared H100.", "relaxations with a learned potential, and not DFT, 2 runs (84 to 86 atoms): 1 to 2 s each on one shared H100.", "rev-vdW-DF2 relaxation of a slab in our DFT code, 10 runs (84 to 86 atoms): 75 to 281 s each on 16 vCPUs (AMD EPYC, Intel Xeon).", "rev-vdW-DF2 single point on a slab in our DFT code, with a search for lower electronic states, 4 runs (84 to 86 atoms): 36 to 281 s each on 16 vCPUs (AMD EPYC).", "a search for a fragment's poses with the learned potential PET-MAD (74 atoms): 133 s on 16 vCPUs (AMD EPYC).", "a search for a fragment's poses among spectators with the learned potential PET-MAD (86 atoms): 342 s on 16 vCPUs (AMD EPYC).", "r²SCAN+rVV10 single point on a slab in our DFT code, with a search for lower electronic states, 2 runs (84 to 86 atoms): 141 to 143 s each on 16 vCPUs (AMD EPYC).", "optB88-vdW single point on a slab in our DFT code, with a search for lower electronic states, 2 runs (84 to 86 atoms): 55 to 96 s each on 16 vCPUs (AMD EPYC, Intel Xeon).", "RPBE single point on a slab in our DFT code, with a search for lower electronic states, 2 runs (84 to 86 atoms): 47 to 106 s each on 16 vCPUs (AMD EPYC).", "rev-vdW-DF2 force constants of an adsorbate by finite differences in our DFT code (86 atoms): 295 s on 16 vCPUs (AMD EPYC)."]}